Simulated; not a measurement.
{"formula": "Y2MgPd2", "space_group": "P4/mbm", "property": "relaxed structure and formation energy", "method": {"name": "r²SCAN", "program": "dft", "known_error": "On alloys and other crystals with few anions or none in our tests, it missed measured formation enthalpies by 0.05 eV per atom and volumes by 1.5% on average. Its competing phases and elements may have used any of our builds. Put on one zero, their energies agreed within 0.13 meV per atom in nine of ten, but about one magnetic run in fifty ended in another state."}, "notes": ["A learned potential took the relaxation's first steps, and DFT finished it. No distortion of lower symmetry was looked for, except any that an order of spins or orbitals brings, so the crystal may be unstable against one.", "The hull is built from a list of measured and predicted phases of these elements, in the same method. Most of those were relaxed by a learned potential and then loosely by DFT, which in a few left the potential's cell as it was.", "In our tests the cohesive energies of 22 transition metals missed by 0.4 eV per atom on average, and a compound carries its elements' errors in proportion.", "The states at the Fermi level are averaged over about 0.1 eV.", "The formation energy is relative to hcp Y (ferromagnetic in r²SCAN, unlike the real metal; the moments lower that metal by about 40 meV per Y atom), hcp Mg and fcc Pd (ferromagnetic in r²SCAN, unlike the real metal; the moments lower that metal by about 10 meV per Pd atom).", "Our list of phases has no other structure of this formula, so none was compared.", "The relaxed crystal is itself among the listed phases, one from the Materials Project."], "values": {"formation_energy_eV_per_atom": -0.779, "energy_above_hull_meV_per_atom": 2, "cohesive_energy_eV_per_atom": 4.41, "band_gap_eV": 0.0, "states_at_fermi_level_per_eV_per_atom": 0.71, "unenhanced_sommerfeld_coefficient_mJ_per_K2_per_mol_of_atoms": 1.67, "density_g_per_cm3": 6.19, "volume_Å3_per_atom": 22.26, "magnetic_order": "none", "dimensions_of_bonding": 3, "is_polar": false, "nearest_neighbours_Å": {"Pd–Pd": 2.85, "Y–Pd": 2.87, "Mg–Pd": 3.0}, "neighbours": {"Y": "6 Pd (2 at 2.87 and 4 at 3.00 Å), 4 Mg at 3.42 Å and 3 Y (1 at 3.67 and 2 at 3.78 Å)", "Mg": "4 Pd at 3.00 Å and 8 Y at 3.42 Å", "Pd": "1 Pd at 2.85 Å, 6 Y (2 at 2.87 and 4 at 3.00 Å) and 2 Mg at 3.00 Å"}, "shortest_distances_of_other_pairs_Å": {"Mg–Mg": 3.78}, "lowest_mixture_of_other_formulas": [{"formula": "YMgPd", "space_group": "P-62m", "share_of_atoms": 0.6, "formation_energy_eV_per_atom": -0.688, "structure_is_from": "the Materials Project"}, {"formula": "YPd", "space_group": "Cmcm", "share_of_atoms": 0.4, "formation_energy_eV_per_atom": -0.921, "structure_is_from": "the Materials Project"}], "energy_above_that_mixture_meV_per_atom": 2}, "structure": {"cell": {"a": 7.67, "c": 3.784}, "sites": [["Y", "4g", 0.1694, 0.6694, 0], ["Mg", "2b", 0, 0, 0.5], ["Pd", "4h", 0.3687, 0.8687, 0.5]], "relaxed_in": "r²SCAN", "before_relaxation": {"source": "a calculated one from the Materials Project", "space_group": "P4/mbm", "cell": {"a": 7.612, "c": 3.896}, "sites": [["Y", "4g", 0.1703, 0.6703, 0], ["Mg", "2b", 0, 0, 0.5], ["Pd", "4h", 0.3691, 0.8691, 0.5]]}}, "notes_on_the_results": {"notes": ["No lower state came from starting with parallel or opposed spins."]}, "run_times": {"relaxation_and_ground_state": ["The learned potential PET-MAD, first guess at the structure, which DFT may not use (10 atoms): 11 s on 4 vCPUs (AMD EPYC).", "r²SCAN single point, 9 runs (10 atoms): from 8 s (160 k-points, light settings) to 30 s (160 k-points, spin-polarised, light settings) on 4 vCPUs (AMD EPYC), summing to 2.3 min.", "r²SCAN single point, 3 runs (20 atoms, 96 k-points, spin-polarised, light settings): 10 to 19 s each on 16 vCPUs (AMD EPYC), summing to 41 s.", "r²SCAN relaxation (10 atoms, 160 k-points, 5 steps): 19 s on 4 vCPUs (AMD EPYC).", "r²SCAN relaxation (10 atoms, 400 k-points, 4 steps): 12 s on 16 vCPUs (AMD EPYC).", "r²SCAN single point with band energies (10 atoms, 192 k-points, bands at 119 k-points): 10 s on 16 vCPUs (AMD EPYC).", "Together these used 28 vCPU-minutes."]}}